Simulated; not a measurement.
{"material": "amorphous Hf₆₇Sr₂₄Zr₉ oxide", "family": "amorphous high-κ oxides", "design": {"base": "Hf", "second": "Zr", "second_percent": 9, "third": "Sr", "third_percent": 24, "fourth": null, "fourth_percent": 0, "nitrogen": 0}, "nominal_atomic_percent": {"Hf": 24.28, "O": 63.77, "Sr": 8.7, "Zr": 3.26}, "method": "One cell of this glass, which learned potentials quenched from the melt and DFT then relaxed. One cell's values scatter about the glass's. Springs kept the hot anions from pairing. So fast a quench leaves more disorder than a real glass has, and the composition may really crystallise or unmix. VASP then calculated the cells in r²SCAN+rVV10 at one k-point, without spin. A cell counts as relaxed if no force is over 0.15 eV/Å. A learned potential proposes how the ions follow a strain or a field, and directions in which it slides are pinned. That can leave one cell's modulus a fifth too high. The moduli are Voigt's averages, an upper bound. Neighbours are counted within 1.32 times the cation's usual distance to its three nearest anions, and their means are over the cations. The mean bond length averages each kind of bond's median. The formation energy is from the elements' crystals and molecules, whose runs had their own cutoff and k-meshes, with no correction. The electrons' responses are plain r²SCAN's. The spectrum is of independent electrons on a finer mesh, with the empty bands raised by HSE06's shift. Tauc's line is fitted where α is 30,000 to 200,000 per cm, and no gap is given where it ends well below the cells' lowest transitions. The index is at 633 nm, from ε∞ in a finite field, with that spectrum's dispersion.", "check_against_measurements": {"summary": "Against measurements on dense films and bulk glasses of oxides and oxynitrides, this method's mean error, and its root-mean-square error in a change, were: density 1% low and 5% (45 cases); Young's modulus 18% low and 21% (29 cases); index 1% high and 3% (34 cases); dielectric constant κ 3% low and 37% (76 cases); Tauc gap 13% low and 23% (31 cases, and 1 with no value). Over amorphous materials of all sorts, they were 1% high and 2% for 50 bond lengths, and 1% high and 13% for 53 coordination numbers. No formation energy or thermal conductivity was compared.", "properties": {"density": {"bar": "met", "least_change_taken_as_resolved": "12%"}, "Young's modulus": {"bar": "missed, with an error in a change of 21% (23% among films), against a bar of 11% and 64% for predicting no change", "least_change_taken_as_resolved": "26%"}, "refractive index": {"bar": "missed, with an error in a change of 4.1% among films, against a bar of 3.5% and 19% for predicting no change", "least_change_taken_as_resolved": "7%"}, "dielectric constant κ": {"bar": "missed, with an error in a change of 37% (45% among films), against a bar of 15% and 90% for predicting no change", "least_change_taken_as_resolved": "57%"}, "Tauc gap": {"bar": "missed, with an error in a change of 23%, against a bar of 9% and 39% for predicting no change", "least_change_taken_as_resolved": "26%"}, "mean bond length": {"bar": "missed, with an error in a change of 2.7% among films, against a bar of 2% and 22% for predicting no change", "least_change_taken_as_resolved": "4%"}, "mean coordination number": {"bar": "missed, with an error in a change of 13% (15% among films), against a bar of 10% and 69% for predicting no change", "least_change_taken_as_resolved": "17%"}}}, "atoms_in_the_cell": {"Hf": 24, "O": 64, "Sr": 8, "Zr": 4}, "density_g_per_cm3": 7.765, "youngs_modulus_gpa": 116.277, "mean_coordination": 6.278, "mean_bond_length_angstrom": 2.209, "formation_energy_ev_per_atom": -3.672, "bulk_modulus_gpa": 108.67, "shear_modulus_gpa": 43.989, "failures": [], "structure_from_the_learned_potential": {"cubic_cell_side_angstrom": 11.116, "positions_angstrom": {"Hf": [[3.078, 2.218, 8.545], [9.198, 0.779, 10.325], [2.159, 7.646, 10.128], [5.103, 4.037, 6.721], [3.583, 10.628, 10.387], [9.742, 5.665, 2.332], [5.01, 6.822, 8.592], [1.468, 7.452, 2.765], [4.488, 9.725, 2.399], [7.906, 5.024, 9.033], [1.701, 10.119, 4.827], [4.766, 1.313, 4.655], [4.926, 4.62, 11.023], [9.876, 7.687, 5.076], [8.164, 8.67, 7.759], [4.343, 9.837, 7.403], [3.261, 2.113, 1.323], [6.78, 9.859, 10.449], [3.906, 4.683, 3.191], [10.641, 6.725, 8.257], [10.017, 0.508, 4.615], [10.448, 2.553, 2.083], [6.136, 1.975, 9.827], [1.588, 2.414, 5.198]], "O": [[5.502, 5.034, 1.844], [9.002, 1.04, 2.93], [5.032, 9.472, 0.464], [9.246, 6.688, 0.716], [1.441, 3.14, 8.936], [0.813, 8.308, 4.742], [4.35, 3.504, 9.406], [1.775, 6.911, 0.834], [0.46, 10.899, 3.34], [1.159, 1.685, 1.483], [5.147, 2.447, 0.509], [3.702, 6.175, 10.178], [3.373, 2.684, 6.503], [1.515, 6.566, 8.528], [11.005, 2.369, 4.088], [10.205, 8.559, 7.296], [8.088, 7.591, 6.113], [2.942, 0.124, 8.403], [0.373, 3.385, 6.49], [0.029, 8.719, 1.756], [6.458, 5.361, 7.622], [0.031, 8.076, 9.86], [5.218, 0.092, 6.209], [5.369, 11.049, 9.376], [7.029, 3.708, 10.382], [8.672, 3.738, 7.673], [2.285, 3.958, 4.255], [3.948, 5.544, 7.35], [1.9, 9.636, 10.803], [4.331, 2.574, 3.048], [11.116, 4.358, 1.603], [7.225, 0.641, 0.08], [2.71, 9.469, 6.403], [2.81, 0.792, 4.526], [3.043, 1.463, 10.483], [6.485, 8.457, 9.043], [9.454, 2.335, 0.369], [3.248, 0.017, 1.369], [3.143, 4.127, 1.131], [8.856, 3.948, 2.841], [8.755, 9.821, 9.65], [7.543, 10.349, 6.989], [10.535, 1.214, 8.889], [5.707, 2.319, 7.852], [6.211, 6.031, 10.153], [5.55, 0.09, 3.248], [10.566, 6.124, 6.323], [2.591, 9.259, 2.995], [10.489, 10.722, 0.315], [5.043, 4.825, 4.855], [0.022, 6.3, 3.591], [6.234, 2.479, 5.37], [8.587, 6.885, 3.597], [3.052, 6.476, 3.507], [7.842, 1.359, 8.844], [7.879, 9.063, 0.858], [3.708, 8.686, 9.156], [9.462, 9.687, 4.677], [8.896, 1.559, 5.895], [5.09, 8.065, 6.905], [5.75, 8.392, 3.041], [0.587, 0.35, 5.921], [10.287, 4.872, 9.279], [8.679, 6.893, 8.88]], "Sr": [[7.052, 2.49, 2.029], [1.967, 6.0, 5.922], [7.75, 9.94, 3.078], [6.813, 6.976, 1.322], [6.113, 7.019, 5.005], [1.269, 4.698, 10.782], [0.568, 10.308, 8.186], [9.29, 3.972, 5.312]], "Zr": [[1.045, 10.624, 1.476], [10.594, 3.106, 8.226], [7.19, 1.159, 6.882], [9.836, 8.606, 0.189]]}}, "structure_relaxed_by_dft": {"cubic_cell_side_angstrom": 11.088, "positions_angstrom": {"Hf": [[3.048, 2.209, 8.532], [9.188, 0.763, 10.296], [2.16, 7.609, 10.105], [5.101, 4.035, 6.725], [3.568, 10.603, 10.364], [9.713, 5.649, 2.311], [5.004, 6.803, 8.567], [1.459, 7.433, 2.771], [4.48, 9.728, 2.404], [7.899, 5.026, 9.043], [1.724, 10.094, 4.815], [4.75, 1.345, 4.678], [4.915, 4.605, 10.998], [9.859, 7.669, 5.061], [8.143, 8.653, 7.721], [4.387, 9.819, 7.413], [3.234, 2.111, 1.336], [6.763, 9.832, 10.421], [3.893, 4.67, 3.176], [10.609, 6.702, 8.235], [10.0, 0.51, 4.603], [10.403, 2.547, 2.066], [6.12, 1.97, 9.81], [1.577, 2.387, 5.191]], "O": [[5.501, 5.008, 1.845], [8.97, 1.038, 2.918], [5.028, 9.464, 0.469], [9.219, 6.645, 0.675], [1.398, 3.122, 8.895], [0.825, 8.284, 4.746], [4.328, 3.497, 9.374], [1.755, 6.878, 0.839], [0.451, 10.859, 3.34], [1.147, 1.674, 1.48], [5.117, 2.428, 0.506], [3.706, 6.165, 10.165], [3.379, 2.661, 6.473], [1.507, 6.504, 8.521], [10.986, 2.357, 4.058], [10.185, 8.526, 7.247], [8.062, 7.56, 6.082], [2.94, 0.124, 8.387], [0.355, 3.367, 6.468], [0.016, 8.679, 1.76], [6.436, 5.365, 7.62], [0.044, 8.066, 9.808], [5.221, 0.121, 6.208], [5.354, 11.023, 9.341], [6.993, 3.708, 10.371], [8.593, 3.722, 7.648], [2.281, 3.922, 4.222], [3.926, 5.529, 7.343], [1.904, 9.59, 10.806], [4.346, 2.576, 3.037], [0.015, 4.35, 1.62], [7.215, 0.632, 0.082], [2.754, 9.483, 6.382], [2.805, 0.795, 4.467], [3.016, 1.471, 10.46], [6.442, 8.466, 8.982], [9.476, 2.355, 0.307], [3.247, 0.028, 1.371], [3.129, 4.127, 1.135], [8.822, 3.935, 2.815], [8.733, 9.786, 9.615], [7.542, 10.348, 6.958], [10.512, 1.167, 8.839], [5.705, 2.327, 7.837], [6.211, 6.029, 10.136], [5.542, 0.102, 3.274], [10.526, 6.092, 6.305], [2.582, 9.236, 2.98], [10.459, 10.681, 0.322], [5.013, 4.805, 4.851], [0.009, 6.286, 3.596], [6.256, 2.504, 5.351], [8.552, 6.88, 3.558], [3.047, 6.466, 3.514], [7.836, 1.363, 8.832], [7.862, 9.025, 0.851], [3.692, 8.667, 9.13], [9.437, 9.663, 4.664], [8.924, 1.584, 5.902], [5.079, 8.04, 6.869], [5.722, 8.374, 3.03], [0.602, 0.359, 5.903], [10.209, 4.853, 9.245], [8.651, 6.904, 8.859]], "Sr": [[6.975, 2.474, 2.09], [1.962, 5.952, 5.904], [7.73, 9.904, 3.064], [6.799, 6.948, 1.348], [6.082, 6.992, 4.98], [1.243, 4.661, 10.745], [0.591, 10.251, 8.156], [9.253, 3.989, 5.29]], "Zr": [[1.045, 10.589, 1.483], [10.52, 3.061, 8.186], [7.204, 1.196, 6.871], [9.809, 8.573, 0.17]]}}, "run_times": ["melt and quench on the learned potential PET-MAD-S 1.6 (with VASP's single points, to correct its pressure), 6 runs (99 to 102 atoms): 5,994 to 8,100 s each on 4 vCPUs (AMD EPYC).", "r²SCAN+rVV10 relaxation in VASP, 6 runs (99 to 102 atoms): 289 to 585 s each on 16 vCPUs (AMD EPYC, Intel Xeon).", "r²SCAN response to a field in VASP, 4 runs (99 to 102 atoms): 1,212 to 2,499 s each on 16 vCPUs (AMD EPYC, Intel Xeon).", "r²SCAN+rVV10 force constants in VASP, 4 runs (99 to 102 atoms): 698 to 1,537 s each on 16 vCPUs (AMD EPYC, Intel Xeon).", "r²SCAN+rVV10 elastic constants in VASP, 6 runs (99 to 102 atoms): 827 to 1,482 s each on 16 vCPUs (AMD EPYC, Intel Xeon).", "HSE06 levels in VASP, 4 runs (99 to 102 atoms): 241 to 403 s each on 16 vCPUs (AMD EPYC, Intel Xeon).", "r²SCAN optical spectrum in VASP, 4 runs (99 to 102 atoms): 525 to 1,126 s each on 16 vCPUs (AMD EPYC, Intel Xeon)."]}